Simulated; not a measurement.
{"material": "GaN with In on 16.7% of the cation sites, as a (0001) film at 0% biaxial strain", "wanted": "its permittivity, stiffness and piezoelectric constants", "series": ["GaN with 8 X on cation sites, in a cell of 48 formula units, as a film at 0% strain: the element X changes", "GaN with n In on cation sites, in a cell of 48 formula units, as a film at 0% strain: the number n changes", "GaN with 8 In on cation sites, in a cell of 48 formula units, as a film: the strain changes"], "method": "Plane-wave PAW DFT in our DFT code, at 0 K, in a neutral periodic cell of 48 formula units, Ga40In8N48, with a smooth cutoff centred at 570 eV (510 in HSE06). Structures were searched with the learned potential PET-MAD, and relaxed on the forces of r²SCAN+rVV10. The cations are in one fixed quasi-random arrangement. The film is a bulk cell with no surfaces, whose plane is held at this strain from the same composition's stress-free wurtzite phase (positive is tensile). Its height is free. Values in r²SCAN, PBEsol and LDA are each relaxed again in that functional, on its own lattice. Gaps are between the last filled and the first empty level on four k-points that include Γ, after a search for lower electronic states, and HSE06's are on the r²SCAN+rVV10 structures. Optical permittivities and Born charges are by perturbation theory, on k-points that our DFT code refines. The ions' harmonic response, the stiffness and the Berry phases are by finite differences on a shifted 2×2×2 k-mesh.", "definitions": "Permittivities are relative and at fixed strain, stiffnesses are at fixed field, and piezoelectric constants are the proper ones. All are those of one domain, with no part from moving walls, hopping defects or a change of phase. Axis 3 is c, from a cation to the anion that it bonds along c, and the tensors are averaged about it. d33f = e33/C33 and e31f = e31 − e33·C13/C33 are a clamped film's, kt² = e33²/(e33² + ε₀·ε33·C33), and the sound speed is the longitudinal one at open circuit. Stiffnesses are the slopes of the stress in the strained state, and C13 is that of σ3. The effective polar frequency is that at which one vibration with all the Born charges' strength would give the ions' part of the permittivity. The shifts are means along axis 3, for a field or a strain along it, and linearity is tested only there. Coordinations are Hoppe's effective ones.", "known_errors": ["Mean errors of r²SCAN+rVV10 against measurements at room temperature, with marks that were set beforehand: undoped wurtzites' stiffness, 5% on 15 values (mark 10%); undoped wurtzites' piezoelectric constants, 17% on 6 values (mark 20%); undoped wurtzites' static permittivity, 8% on 5 values (mark 15%); d33 in wurtzite alloys other than AlScN, 57% on 4 values (mark 30%), which misses; their gain in d33, 37% on 6 changes with doping (mark 50%); wurtzites' optical permittivity, 12% on 11 values (mark 10%) and 37% on 5 changes with doping (mark 50%), which misses.", "For GaN alone, the sizes were off by these amounts: static permittivity +0 to +1% (2 values); stiffness −2 to +5% (5 values); optical permittivity +1% (1 value).", "Most alloys' measured values are films' or resonators', and laboratories differ by up to about half, so that error may not all be the method's. Strained films, GaN's piezoelectric constants and hosts other than AlN, GaN and ZnO weren't checked against measurements.", "Against denser k-meshes, in three alloys, the semilocal permittivities, stiffnesses and e33 moved by 0.2% at most, and the shears' e by under 2%.", "In 8 polar cells VASP, along our DFT code's patterns of shifts, differed on average by 12.6% in the ions' part of ε33, 1.2% in e33 and 0.3% in C33.", "In 12 nitride alloys, the standard deviation between two or three quasi-random arrangements was 0 to 8% in e33, 1 to 12% in d33f and 0 to 5% in ε33."], "phases": {"wurtzite": {"static_permittivity_33": {"r²SCAN+rVV10": 11.2, "r²SCAN": 11.3, "PBEsol": 11.96, "LDA": 11.4}, "static_permittivity_11": {"r²SCAN+rVV10": 10.1, "r²SCAN": 10.18, "PBEsol": 10.78, "LDA": 10.32}, "optical_permittivity_33": {"r²SCAN+rVV10": 5.9, "r²SCAN": 5.9, "PBEsol": 6.5, "LDA": 6.24}, "optical_permittivity_11": {"r²SCAN+rVV10": 5.73, "r²SCAN": 5.72, "PBEsol": 6.29, "LDA": 6.05}, "e33_C_per_m2": {"r²SCAN+rVV10": 0.89, "r²SCAN": 0.83, "PBEsol": 0.84, "LDA": 0.9}, "e31_C_per_m2": {"r²SCAN+rVV10": -0.48, "r²SCAN": -0.45, "PBEsol": -0.46, "LDA": -0.5}, "e15_C_per_m2": {"r²SCAN+rVV10": -0.34, "r²SCAN": -0.31, "PBEsol": -0.32, "LDA": -0.35}, "d33f_pm_per_V": {"r²SCAN+rVV10": 2.47, "r²SCAN": 2.32, "PBEsol": 2.43, "LDA": 2.45}, "e31f_C_per_m2": {"r²SCAN+rVV10": -0.73, "r²SCAN": -0.67, "PBEsol": -0.69, "LDA": -0.75}, "thickness_coupling_kt2_percent": {"r²SCAN+rVV10": 2.2, "r²SCAN": 1.9, "PBEsol": 1.9, "LDA": 2.1}, "C33_GPa": {"r²SCAN+rVV10": 362, "r²SCAN": 358, "PBEsol": 344, "LDA": 369}, "C11_GPa": {"r²SCAN+rVV10": 332, "r²SCAN": 329, "PBEsol": 314, "LDA": 334}, "C12_GPa": {"r²SCAN+rVV10": 133, "r²SCAN": 128, "PBEsol": 124, "LDA": 134}, "C13_GPa": {"r²SCAN+rVV10": 100, "r²SCAN": 96, "PBEsol": 94, "LDA": 102}, "C44_GPa": {"r²SCAN+rVV10": 86, "r²SCAN": 87, "PBEsol": 82, "LDA": 86}, "sound_speed_along_c_km_per_s": {"r²SCAN+rVV10": 7.64, "r²SCAN": 7.6, "PBEsol": 7.45, "LDA": 7.61}, "gap_eV": {"r²SCAN+rVV10": 1.78, "r²SCAN": 1.77, "PBEsol": 1.34, "LDA": 1.54, "HSE06": 2.63}, "lattice_constants_A": {"r²SCAN+rVV10": [3.236, 5.26], "r²SCAN": [3.244, 5.272], "PBEsol": [3.241, 5.271], "LDA": [3.211, 5.226]}, "what_explains_them_in_r²SCAN+rVV10": {"c_over_a": 1.625, "mean_u": 0.3773, "least_and_most_buckling_of_a_column_A": [0.48, 0.71], "volume_per_cation_site_A3": 23.86, "density_g_per_cm3": 6.351, "by_element": {"Ga": {"coordination": 4.0, "bond_A": 1.953, "bader_charge_e": 1.66, "born_charge_11_33_e": [2.66, 2.79], "shift_against_N_pm_per_MV_per_cm": 0.24, "shift_against_N_pm_per_percent_of_strain": 0.79}, "In": {"coordination": 4.0, "bond_A": 2.12, "bader_charge_e": 1.57, "born_charge_11_33_e": [2.76, 2.95], "shift_against_N_pm_per_MV_per_cm": 0.3, "shift_against_N_pm_per_percent_of_strain": 1.56}, "N": {"coordination": 3.9, "bond_A": 1.97, "bader_charge_e": -1.65, "born_charge_11_33_e": [-2.68, -2.82]}}, "mean_stress_in_the_plane_GPa": 0.0, "effective_polar_frequency_11_33_per_cm": [536, 512], "ions'_part_of_the_permittivity_33": {"linear": 5.3, "between fields of ±1 MV/cm": 5.3}, "with_the_ions_clamped": {"e33_C_per_m2": -0.86, "C33_GPa": 433}, "ions'_part_of_e33_C_per_m2": {"linear": 1.75, "between strains of ±0.5%": 1.75}}}}, "changes": {"from": "GaN with In on 16.7% of the cation sites, stress-free", "the wurtzite phase's static permittivity along c": {"r²SCAN+rVV10": 0.0, "r²SCAN": 0.0, "PBEsol": 0.0, "LDA": 0.0, "methods_agree_on_the_sign": "too close to tell"}, "the wurtzite phase's e33, in C/m²": {"r²SCAN+rVV10": 0.0, "r²SCAN": 0.0, "PBEsol": 0.0, "LDA": 0.0, "methods_agree_on_the_sign": "too close to tell"}, "the wurtzite phase's d33 with its plane clamped, in pm/V": {"r²SCAN+rVV10": 0.0, "r²SCAN": 0.01, "PBEsol": -0.01, "LDA": 0.0, "methods_agree_on_the_sign": "too close to tell"}, "the wurtzite phase's thickness coupling kt², in %": {"r²SCAN+rVV10": 0.0, "r²SCAN": 0.0, "PBEsol": 0.0, "LDA": 0.0, "methods_agree_on_the_sign": "too close to tell"}, "the wurtzite phase's C33, in GPa": {"r²SCAN+rVV10": 0, "r²SCAN": 0, "PBEsol": 0, "LDA": 0, "methods_agree_on_the_sign": "too close to tell"}}, "r²SCAN+rVV10_structure_of_the_wurtzite_phase": {"cell_A": [[9.709, 0.0, 0.0], [0.0, 11.211, 0.0], [0.0, 0.0, 10.521]], "fractional_positions": {"Ga": "0.0014 0.0005 0.9994; 0.1646 0.2481 0.9992; 0.9996 0.1635 0.2488; 0.1628 0.4116 0.2472; 0.9962 0.0006 0.4994; 0.1614 0.2499 0.4991; 0.9987 0.1664 0.7493; 0.1609 0.4117 0.7531; 0.0029 0.5016 0.9970; 0.1621 0.7524 0.0009; 0.0019 0.6702 0.2496; 0.1621 0.9204 0.2465; 0.9978 0.5002 0.5037; 0.1587 0.7543 0.5003; 0.9979 0.6670 0.7497; 0.1607 0.9202 0.7531; 0.3302 0.9999 0.0001; 0.4995 0.2498 0.0031; 0.3308 0.1691 0.2465; 0.5019 0.4082 0.2477; 0.5036 0.2469 0.4960; 0.3309 0.1642 0.7523; 0.3301 0.4953 0.0057; 0.4994 0.7509 0.9978; 0.5005 0.9224 0.2509; 0.5060 0.7537 0.5052; 0.5014 0.9197 0.7504; 0.8344 0.2510 0.9961; 0.6687 0.1637 0.2530; 0.6719 0.9990 0.5002; 0.8342 0.2488 0.5033; 0.6687 0.1650 0.7463; 0.8371 0.4174 0.7511; 0.6662 0.5003 0.9978; 0.8389 0.7492 0.9970; 0.8378 0.9179 0.2524; 0.6717 0.4997 0.5053; 0.8356 0.7497 0.5034; 0.6727 0.6704 0.7511; 0.8374 0.9161 0.7469", "In": "0.3314 0.0014 0.4985; 0.5026 0.4100 0.7521; 0.3310 0.6690 0.2469; 0.3313 0.4968 0.4938; 0.3298 0.6709 0.7529; 0.6685 0.0004 0.9992; 0.8370 0.4142 0.2499; 0.6687 0.6702 0.2507", "N": "0.9988 0.0019 0.1858; 0.1626 0.2475 0.1854; 0.9975 0.1651 0.4372; 0.1489 0.4104 0.4318; 0.9989 0.0033 0.6862; 0.1650 0.2472 0.6876; 0.9994 0.1659 0.9360; 0.1654 0.4135 0.9396; 0.0125 0.5085 0.1818; 0.1544 0.7597 0.1840; 0.9983 0.6644 0.4376; 0.1518 0.9142 0.4313; 0.0013 0.5006 0.6905; 0.1510 0.7598 0.6853; 0.0021 0.6654 0.9351; 0.1654 0.9176 0.9394; 0.3315 0.0025 0.1897; 0.5022 0.2430 0.1890; 0.3312 0.1812 0.4315; 0.5166 0.4108 0.4350; 0.3302 0.9981 0.7006; 0.4989 0.2329 0.6807; 0.3330 0.1672 0.9400; 0.4979 0.4162 0.9527; 0.3328 0.4849 0.1925; 0.5008 0.7664 0.1793; 0.3332 0.6825 0.4508; 0.5131 0.9137 0.4359; 0.3199 0.4923 0.6936; 0.5128 0.7569 0.6894; 0.3302 0.6640 0.9573; 0.4879 0.9126 0.9339; 0.6699 0.9994 0.2010; 0.8336 0.2364 0.1817; 0.6706 0.1648 0.4397; 0.8344 0.4152 0.4520; 0.6703 0.9991 0.6893; 0.8338 0.2510 0.6898; 0.6657 0.1797 0.9311; 0.8354 0.4184 0.9393; 0.6559 0.4946 0.1802; 0.8463 0.7575 0.1824; 0.6688 0.6655 0.4524; 0.8347 0.9142 0.4397; 0.6784 0.5062 0.6901; 0.8361 0.7513 0.6888; 0.6681 0.6679 0.9391; 0.8468 0.9110 0.9316"}}, "run_times": ["one phase's search with PET-MAD, and its r²SCAN+rVV10 relaxations in our DFT code, 2 runs (96 atoms): 154 to 179 s each on 4 vCPUs (AMD EPYC).", "one phase's r²SCAN+rVV10 relaxations in our DFT code as a clamped film, with starts and steps from PET-MAD (96 atoms): 161 s on 8 vCPUs (Intel Xeon).", "r²SCAN+rVV10 relaxations and responses to fields and strains, for 1 phase, in our DFT code (96 atoms): 8,402 s on 16 vCPUs (Intel Xeon).", "the phases relaxed again in r²SCAN, in our DFT code, with steps from PET-MAD (96 atoms): 82 s on 8 vCPUs (Intel Xeon).", "r²SCAN relaxations and responses to fields and strains, for 1 phase, in our DFT code (96 atoms): 2,612 s on 16 vCPUs (AMD EPYC).", "the phases relaxed again in PBEsol, in our DFT code, with steps from PET-MAD (96 atoms): 107 s on 8 vCPUs (Intel Xeon).", "PBEsol relaxations and responses to fields and strains, for 1 phase, in our DFT code (96 atoms): 3,697 s on 16 vCPUs (Intel Xeon).", "the phases relaxed again in LDA, in our DFT code, with steps from PET-MAD (96 atoms): 50 s on 8 vCPUs (AMD EPYC).", "LDA relaxations and responses to fields and strains, for 1 phase, in our DFT code (96 atoms): 3,210 s on 16 vCPUs (Intel Xeon).", "HSE06 single points in our DFT code, with a search for lower electronic states (96 atoms): 595 s on 16 vCPUs (Intel Xeon)."]}